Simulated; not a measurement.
{"formula": "Cu5NiS4", "space_group": "Pmmn", "property": "plasma frequency and Fermi velocity", "method": {"name": "r²SCAN", "program": "The DFT code and BoltzTraP2 26.3.1", "known_error": "In our tests on 28 metals, its plasma frequencies missed the measured ones by 13% in the median and were mostly too high, most of all in the magnets Fe and FeSn, at 1.7 and 2.6 times the measured."}, "notes": ["BoltzTraP2 interpolated the bands from 2025 irreducible k-points. The sums over the Fermi surface are at 300 K, without spin–orbit coupling. The plasma frequency is Drude's, unscreened. All electrons are taken to have one mean free path λ, which isn't calculated. Correlations that make electrons heavier are left out.", "These are the figures of the magnetic order that is given, and can change much with that order.", "The remaining notes are on the crystal's structure and ground state.", "r²SCAN can give a metal moments that are too large, or that the real one lacks, and can choose the wrong order."], "structure": {"origin_choice": 2, "cell": {"a": 7.521, "b": 7.671, "c": 5.398}, "sites": [["Cu", "2a", 0.25, 0.25, 0.231], ["Cu", "8g", -0.0088, 0.0225, 0.7499], ["Ni", "2b", 0.25, 0.75, 0.7247], ["S", "4e", 0.25, 0.4929, 0.5146], ["S", "4f", 0.5125, 0.25, 0.0189]], "relaxed_in": "r²SCAN", "starting_structure": "a calculated one from the Alexandria database"}, "values": {"plasma_frequency_eV": 2.27, "rms_fermi_velocity_1e5_m_per_s": 2.76, "resistivity_times_mean_free_path_1e-16_ohm_m2": 28.5, "lowest_plasma_frequency_eV": 1.87, "highest_plasma_frequency_eV": 2.48, "resistivity_times_mean_free_path_along_best_axis_1e-16_ohm_m2": 24.0, "resistivity_times_mean_free_path_along_worst_axis_1e-16_ohm_m2": 36.0}, "ground_state": {"method": "r²SCAN", "program": "dft", "energy_above_hull_meV_per_atom": 64, "magnetic_order": "antiferromagnetic"}, "notes_on_the_results": {"notes": ["The plasma frequency is 2.48 eV along a, 2.40 along b and 1.87 along c, with a root mean square of 2.27. On their own k-mesh, these sums have 0.40 states per eV and atom at the Fermi level.", "The resistivity times λ is 24.0 × 10⁻¹⁶ Ω m² along a, 28.1 along b and 36.0 along c, with a harmonic mean of 28.5."]}, "run_times": {"this_property": ["r²SCAN single point with band energies, 21 runs (20 atoms, 280 k-points, spin-polarised): from 2.1 min (bands at 54 k-points) to 5.3 min (bands at 160 k-points) on 16 vCPUs, summing to 79 min.", "BoltzTraP2, band interpolation and Boltzmann transport, 5 runs (20 atoms, 20 bands): from 3 s (54 irreducible k-points) to 24 s (2,025 irreducible k-points) on 4 vCPUs (AMD EPYC), summing to 39 s.", "Together these used 21 vCPU-hours."]}}